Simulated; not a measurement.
{"formula": "Mg2TiO4", "space_group": "P4_122", "property": "barrier to an ion's migration", "of": {"ion": "O", "charge": -2, "mechanism": "vacancy", "path": "the easiest that leads in all three directions"}, "method": {"name": "r²SCAN in a supercell, on paths from nudged elastic bands in the learned potential PET-MAD", "program": "The DFT code, with UPET 0.3.1 and ASE 3.30 for the paths", "known_error": "For doubly charged ions in crystals without moments we have compared only four barriers with measurements, which plain r²SCAN missed by 0.1 to 0.3 eV, three of them too low."}, "notes": ["The barrier is the least energy, above the lowest form of one isolated vacancy, at which the hops that were found join into one network in three directions. The energy to make the vacancy, its binding to other defects, and zero-point motion are left out.", "The supercell has 56 atoms and repeats every 8.5 Å, with the crystal's lattice held. The vacancy is made by removing O²⁻, against a uniform background charge, so no polaron goes with it.", "The potential's own figures come from structures that the learned potential PET-MAD relaxed and DFT didn't. The potential was trained on r²SCAN, and has no notion of charge.", "Within one search, any second potential only recalculates the energies, with no atom moved, and its figures aren't given here.", "An element's sites are numbered in the order in which the structure lists them.", "The search follows a limited number of forms and hops, and can miss a lower path.", "Fixed settings of the search for hops, unless a run says otherwise: BFGS relaxes the defect's forms to 0.015 eV/Å or for 150 steps, whichever comes first. Each hop is first relaxed halfway along, in up to 5 of the roomiest ways past the atoms in between. Only hops that may bear on a barrier, and a few more, get a band, by one of those ways. Another way gets one only if its middle lies below that band's top, so a lower way can be missed. A band starts with 5 to 9 images between its ends, and has springs of 1 eV/Å² and the improved tangent. FIRE moves it to 0.3 eV/Å or for 25 steps, and then, with its top image climbing and looser limits for the others, to 0.04 eV/Å or for 80 steps. A band that passes a resting place is split there. A top image that hasn't settled is then moved on its own, by BFGS. A hop is given up if its ends relax to other places, if over 0.12 eV/Å is left on its top image, or if an atom jumps over 2.2 Å between images. In a larger cell BFGS relaxes each form and saddle to 0.01 eV/Å or for 110 steps, with a saddle kept from moving along its unstable mode, or along its band if none is found. It counts as lost there if its fastest atom's distance to one of its 4 nearest neighbours changes by over 0.3 Å. Any band still running 120 minutes into the search is stopped, and so is any relaxation at 180 minutes.", "Fixed settings of the denser bands in PET-MAD: up to 12 hops that still have no saddle, and may decide the easiest path or the barrier that was asked for, get such bands from two starts, and keep the lower. Those have 7 to 35 images between their ends, whatever number the run has set, and springs of 5 eV/Å². FIRE moves them whole for up to 250 steps, and only then do their top images climb, by BFGS. They are given up 220 minutes into the search, and in this potential the search's other two limits on time are 180 minutes longer than usual.", "Fixed settings of DFT's correction of a hop: it takes up to 10 quasi-Newton steps, which start from the potential's force constants and move no atom over 0.2 Å. They end once the next is predicted to change the energy by under 0.02 eV, or 0.06 after the last that is allowed, and that change is added. A saddle whose first forces reach 0.15 eV/Å (rms) is also tested by a step off it, if any step is left.", "The remaining notes are on the crystal's structure and ground state.", "In a wide-gap oxide of Ti, V, Nb, Ta, Mo or W, the gap in r²SCAN is typically 0 to 15% below the measured edge of absorption, by our tests."], "caution": "Some of these results are doubtful; see the notes after them.", "values": {"barrier_in_all_three_directions_eV": 1.14, "hops_calculated_in_DFT": [{"between": "O1 and O1", "length_Å": 2.84, "direction": "along a", "saddle_above_the_lowest_form_eV": 0.61}, {"between": "O2 and O1", "length_Å": 2.86, "direction": "along ⟨111⟩", "saddle_above_the_lowest_form_eV": 0.7}, {"between": "O2 and O2", "length_Å": 2.92, "saddle_above_the_lowest_form_eV": 0.85}, {"between": "O1 and O1", "length_Å": 3.14, "direction": "along a", "saddle_above_the_lowest_form_eV": 1.14}, {"between": "O1 and O1", "length_Å": 3.06, "saddle_above_the_lowest_form_eV": 1.2}, {"between": "O2 and O2", "length_Å": 3.13, "direction": "in the ac plane", "saddle_above_the_lowest_form_eV": 1.36}, {"between": "O2 and O1", "length_Å": 3.1, "saddle_above_the_lowest_form_eV": 1.5}], "energy_above_the_lowest_form_eV": {"O2": 0.0, "O1": 0.03}, "neighbours_of_the_moving_ion": {"at_the_limiting_saddle": "3 Mg at 1.93 to 2.02 Å, 2 more Mg at 2.55 Å and 6 O at 2.72 to 3.11 Å", "nearest_other_atom_there": "O at 3.51 Å", "nearest_Mg_there_had_they_not_moved": "1.77 to 2.20 Å", "nearest_Mg_when_it_is_on_its_lattice_site": "3 at 1.98 to 2.09 Å"}, "by_the_learned_potential_alone": {"barrier_in_all_three_directions_without_size_correction_eV": null, "energies_along_the_limiting_hop_without_size_correction_eV": [0.0, 1.0, 1.62, 1.69, 1.62, 1.06, 0.04], "limiting_hop_bows_by_Å": 0.5}}, "structure": {"cell": {"a": 5.978, "c": 8.396}, "sites": [["Mg", "4a", 0, 0.2485, 0], ["Mg", "4c", 0.2521, 0.2521, 0.375], ["Ti", "4b", 0.5, 0.2365, 0], ["O", "8d", 0.0266, 0.2627, 0.7523], ["O", "8d", 0.2607, 0.4831, 0.9834]], "relaxed_in": "r²SCAN", "starting_structure": "a calculated one from the Materials Cloud three-dimensional crystals database, as copied in the data set Massive Atomic Diversity"}, "ground_state": {"method": "r²SCAN", "program": "dft", "energy_above_hull_meV_per_atom": 5, "magnetic_order": "none"}, "notes_on_the_results": {"notes": ["As the potential relaxes it in this supercell, without DFT, the vacancy is lowest at O1. It is 0.12 eV higher at O2.", "The potential's figures are counted from its own lowest form, which it puts 0.12 eV below the one that is lowest in r²SCAN.", "The barrier isn't corrected for the strain between the defect and its periodic copies, which is often worth 0.1 eV. The potential's correction, from a cell of 280 atoms (15.8 Å), wasn't applied, since the potential misses r²SCAN's energy for a form or saddle here by over 0.2 eV. With the larger cell's energies, the potential's own barrier would go from 1.69 to 1.23 eV. No elastic band was run there, and its forms and saddles were only relaxed again, so one of them may have turned into another. By a sum over point charges, the charge's interaction with its copies makes the barrier too high by about 0.9 eV divided by the static permittivity, which wasn't calculated.", "On the potential's vacancy and saddle, r²SCAN found forces of 1.04 eV/Å (rms). Relaxing them in r²SCAN moved atoms by up to 0.63 Å. That took 5 steps for the vacancy and 2 steps for the saddle.", "Of 22 candidate hops, the potential has a finished band for 9. The search dropped 1 of the 22 beforehand, for lying over about 8 eV halfway or for sliding to another resting place. With no correction for the cell's size, it has the limiting hop's top at 1.69 eV. The lowest hops that this calculation left to the potential are one from O2 to O2, of 2.88 Å in the ac plane, with its top at 1.46 eV; one from O2 to O2, of 2.62 Å along ⟨111⟩, at 2.25 eV. Those with no finished band include one from O2 to O1, of 2.73 Å along a, whose roughly relaxed middle lies at 2.61 eV.", "The easiest path, which crosses the crystal along c, takes 0.72 eV, by a calculation that rests partly on structures which only the potential relaxed.", "The potential's own barrier has no value, since the top of a hop that may decide the barrier changes from 1.46 to 1.03 eV between supercells of 56 and 280 atoms. Taken as they stand, its energies give 1.69 eV in this supercell."]}, "run_times": {"this_property": ["The learned potential PET-MAD, relaxations and nudged elastic bands for a vacancy's hops, then single points of the smaller cell in PET-OMat (55 atoms, at least 9 paths, minima and saddles relaxed again with 279 atoms): 5.8 min on 16 vCPUs (Intel Xeon).", "The learned potential PET-MAD, finite-difference Hessian to precondition DFT's steps, 9 runs (55 atoms): 31 to 67 s each on 4 vCPUs, summing to 7.0 min.", "r²SCAN single point, 48 runs (55 atoms, 1 k-point, charged cell): 9 to 17 s each on 4 vCPUs (AMD EPYC), summing to 11 min.", "Together these used 2.7 vCPU-hours."]}}